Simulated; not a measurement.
{"formula": "Mg2ZrCo", "space_group": "P4mm", "property": "magnetic moments under pressure", "method": {"name": "r²SCAN, from cells of slightly less and more volume with the shape and atoms relaxed, at 0 K", "program": "dft", "known_error": "In our tests of r²SCAN on three strongly magnetic metals, the net moment's fall with pressure was within 12% of the measured one in two of them, but three times too small in YFe₂, and in 29 crystals whose d ln m/d ln V was 1 or more, another meta-GGA found no magnetic order in half, and typically differed by a factor of two in the rest."}, "notes": ["The remaining notes are on the crystal's structure and ground state.", "r²SCAN puts the magnetic metals Cr, Fe and Co too low in energy beside many of their compounds, so one that has been made can seem unstable, most of all where that element is among its competing phases.", "r²SCAN can give a metal moments that are too large, or that the real one lacks, and can choose the wrong order."], "caution": "The crystal's structure or ground state is in some doubt; see the notes after the results.", "structure": {"cell": {"a": 3.136, "c": 7.814}, "sites": [["Mg", "1a", 0, 0, 0], ["Mg", "1b", 0.5, 0.5, 0.2903], ["Zr", "1a", 0, 0, 0.6025], ["Co", "1b", 0.5, 0.5, 0.7935]], "relaxed_in": "r²SCAN", "starting_structure": "a calculated one from the Alexandria database"}, "values": {"log_moment_slope_with_log_volume": 0.66, "hydrostatic_bulk_modulus_GPa": 61.3}, "ground_state": {"method": "r²SCAN", "program": "dft", "energy_above_hull_meV_per_atom": 105, "magnetic_order": "antiferromagnetic"}, "notes_on_the_results": {"notes": ["With 2% less and more volume (steps of 0.02 in ln V), and the shape and atoms relaxed, in the same magnetic order, the pressure changes by +1.27 and −1.18 GPa, which is a bulk modulus of 61.3 GPa. Each 1% of volume changes a by 0.25% and c by 0.50%.", "The integral of the spin density's size, which is 0.48 μB per atom, changes by −1.37% when squeezed and by +1.28% when stretched, so d ln m/d ln V is 0.66.", "The remaining notes are on the crystal's structure and ground state.", "In its magnetic order, a distortion strains the crystal by up to 0.7%, which is averaged out in the structure that is given."]}, "run_times": {"this_property": ["r²SCAN relaxation in a fixed cell, 8 runs (8 atoms, 600 k-points, spin-polarised): from 25 s (1 step) to 88 s (4 steps) on 16 vCPUs (Intel Xeon), summing to 7.2 min."]}}